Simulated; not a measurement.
{"material": "amorphous Sc₀.₆Zr₀.₄O₁.₇ on SiGe", "family": "amorphous insulators on silicon, germanium and other cubic channels", "design": {"channel": "SiGe", "host": "Sc", "guest": "Zr", "share": 0.4, "nitrogen": 0}, "what": "one cell of amorphous Sc₀.₆Zr₀.₄O₁.₇", "formula": "Sc24Zr16O68", "method": "Quenched from the melt with the learned potential PET-MAD, which also gave the vibrations, and relaxed with its cell in r²SCAN (our DFT code). The gap with vibrations is from one snapshot, so its difference from the gap at rest is noisy. A gap is at Γ. It passes over one filled level for every 20 anions, and up to as many empty ones that are spread over fewer than ten atoms. The optical permittivity is from r²SCAN in VASP.", "check_against_measurements": {"summary": "This method failed its check, against internal photoemission from one group on 12 channels and photoemission from seven groups on silicon. Between channels, a change in the insulator's conduction edge over the channel's valence edge was 0.68 eV off (root mean square), where 0.5 was allowed and predicting no change gives 0.70. A change of insulator was 0.69 eV off for electrons, against 0.64, and 0.87 for holes, against 0.92. Without silica, both were about twice as far off as predicting no change. Against internal photoemission, the conduction edges of insulators other than silica lay 0.5 eV too low on silicon, on average, and 0.5 eV too high on germanium. Barriers for holes were 0.7 eV too high on average, and Al₂O₃'s and HfO₂'s on silicon 0.9 to 2.3 eV too high. Nine of the alloy channels weren't compared, SiGe among them. The channel's gap, which the barrier for electrons subtracts, is unchecked, as are the density, the permittivity and the bonds.", "properties": {}}, "caveats": ["By our own rule, a cell is partly crystallised if its cations' strongest Bragg peak is over half a perfect crystal's. Glassy ones have 0.15 to 0.4 of it, and some lie between.", "The hybrid's gaps of these glasses can miss those of real films by about 2 eV either way. Silica's is 9.9 eV against a measured 8.9 (Afanas'ev and Stesmans, 2000)."], "quench_ps": 14.4, "partly_crystallised": false, "density_g_cm3": 4.382, "optical_permittivity_zz": 4.361, "gap_ev": {"r2scan": 4.428, "hse06": 5.6, "dielectric_dependent_pbe0": 6.162, "dielectric_dependent_pbe0_with_vibrations": 5.721}, "cations": {"Sc": {"anions_around": 5.958, "median_bond_angstrom": 2.103}, "Zr": {"anions_around": 6.438, "median_bond_angstrom": 2.137}}, "largest_force_left_ev_angstrom": 0.044, "structure_from_learned_potential": {"lattice_angstrom": [[11.119, 0.0, 0.0], [0.0, 11.119, 0.0], [0.0, 0.0, 11.119]], "sites_fractional": [["Zr", 0.7224, 0.3064, 0.2332], ["Sc", 0.0493, 0.5717, 0.4401], ["Zr", 0.9197, 0.8272, 0.4338], ["O", 0.8501, 0.6293, 0.0567], ["Sc", 0.4275, 0.7275, 0.718], ["O", 0.3911, 0.4391, 0.6161], ["Sc", 0.7857, 0.1214, 0.9831], ["Zr", 0.5729, 0.9226, 0.9692], ["O", 0.9833, 0.9205, 0.585], ["O", 0.2338, 0.9421, 0.977], ["O", 0.1996, 0.1388, 0.4571], ["Zr", 0.7829, 0.4584, 0.4776], ["O", 0.8695, 0.3901, 0.154], ["O", 0.4093, 0.3026, 0.0605], ["O", 0.3557, 0.1781, 0.869], ["O", 0.6358, 0.0784, 0.8907], ["Zr", 0.2328, 0.5239, 0.6725], ["O", 0.4108, 0.5889, 0.0483], ["Sc", 0.3219, 0.009, 0.8211], ["Zr", 0.104, 0.7358, 0.2032], ["Sc", 0.3383, 0.9435, 0.1349], ["Sc", 0.6259, 0.1984, 0.4997], ["O", 0.9188, 0.7919, 0.2317], ["O", 0.8118, 0.3645, 0.7136], ["Zr", 0.4852, 0.6894, 0.2361], ["O", 0.778, 0.823, 0.563], ["O", 0.9945, 0.4464, 0.8459], ["Sc", 0.2832, 0.7611, 0.4373], ["Sc", 0.147, 0.0796, 0.2874], ["O", 0.3281, 0.3226, 0.309], ["O", 0.8911, 0.2695, 0.9619], ["O", 0.9942, 0.8626, 0.9389], ["O", 0.0931, 0.7521, 0.4094], ["O", 0.1184, 0.1962, 0.866], ["O", 0.3447, 0.066, 0.2815], ["Zr", 0.4364, 0.3968, 0.4414], ["O", 0.6862, 0.4537, 0.9176], ["Sc", 0.9669, 0.2664, 0.7872], ["O", 0.1528, 0.1594, 0.1035], ["Sc", 0.8643, 0.4542, 0.98], ["Zr", 0.6422, 0.4315, 0.7284], ["O", 0.7468, 0.9312, 0.0548], ["O", 0.6533, 0.7386, 0.3186], ["O", 0.7193, 0.478, 0.3142], ["O", 0.076, 0.5623, 0.2594], ["Zr", 0.0716, 0.0443, 0.95], ["Sc", 0.7034, 0.7279, 0.7039], ["O", 0.7592, 0.8794, 0.7981], ["O", 0.1498, 0.6905, 0.0311], ["O", 0.181, 0.3355, 0.6515], ["O", 0.2838, 0.4193, 0.8407], ["Sc", 0.1319, 0.0297, 0.6039], ["O", 0.4397, 0.5371, 0.3327], ["O", 0.6249, 0.6027, 0.1432], ["O", 0.5306, 0.2987, 0.7758], ["O", 0.5589, 0.2713, 0.3285], ["O", 0.4461, 0.8199, 0.3732], ["O", 0.3107, 0.092, 0.6599], ["O", 0.9459, 0.0638, 0.0767], ["O", 0.6424, 0.7477, 0.9359], ["O", 0.0725, 0.5993, 0.632], ["Sc", 0.9233, 0.5305, 0.7067], ["O", 0.6532, 0.2342, 0.0798], ["O", 0.9934, 0.9945, 0.3488], ["Sc", 0.4329, 0.2143, 0.2088], ["Sc", 0.1061, 0.2999, 0.4887], ["Sc", 0.8916, 0.13, 0.4286], ["O", 0.4374, 0.2245, 0.5346], ["O", 0.4453, 0.8783, 0.8315], ["O", 0.3214, 0.6675, 0.584], ["O", 0.8541, 0.662, 0.8101], ["O", 0.7567, 0.0954, 0.5773], ["O", 0.1936, 0.427, 0.0863], ["Sc", 0.979, 0.2425, 0.1494], ["Zr", 0.8452, 0.9871, 0.6843], ["Sc", 0.7855, 0.6331, 0.2369], ["Zr", 0.3688, 0.0569, 0.4706], ["O", 0.5502, 0.0318, 0.4571], ["O", 0.6137, 0.3873, 0.5421], ["O", 0.4729, 0.8274, 0.1078], ["O", 0.176, 0.907, 0.2134], ["O", 0.4624, 0.0552, 0.0533], ["O", 0.778, 0.2749, 0.4198], ["O", 0.7763, 0.9468, 0.3718], ["O", 0.2035, 0.4673, 0.4472], ["O", 0.8728, 0.6356, 0.4146], ["Sc", 0.8539, 0.9664, 0.2072], ["Sc", 0.2423, 0.2844, 0.985], ["Sc", 0.1543, 0.7954, 0.8837], ["Zr", 0.5739, 0.5867, 0.9745], ["O", 0.9983, 0.1671, 0.5885], ["O", 0.2815, 0.6824, 0.2583], ["O", 0.5546, 0.792, 0.6102], ["O", 0.0325, 0.2324, 0.3241], ["O", 0.9587, 0.4255, 0.5131], ["O", 0.2629, 0.6616, 0.8115], ["Sc", 0.5222, 0.2136, 0.9471], ["Sc", 0.2572, 0.551, 0.9702], ["O", 0.5499, 0.5985, 0.7743], ["O", 0.7474, 0.5674, 0.6238], ["Sc", 0.247, 0.4879, 0.2573], ["Zr", 0.8355, 0.7757, 0.9506], ["Zr", 0.3512, 0.2733, 0.7062], ["Zr", 0.6203, 0.8609, 0.4503], ["O", 0.8248, 0.1542, 0.2332], ["O", 0.2599, 0.9195, 0.5156], ["O", 0.1516, 0.9512, 0.7731], ["O", 0.9094, 0.0824, 0.8284]]}, "structure_after_r2scan": {"lattice_angstrom": [[11.23, 0.041, 0.027], [0.041, 11.171, -0.113], [0.027, -0.113, 10.956]], "sites_fractional": [["Zr", 0.7176, 0.3093, 0.2306], ["Sc", 0.0455, 0.5778, 0.442], ["Zr", 0.9165, 0.8316, 0.4347], ["O", 0.8532, 0.6289, 0.06], ["Sc", 0.4292, 0.7213, 0.7162], ["O", 0.3977, 0.4435, 0.616], ["Sc", 0.7834, 0.1237, 0.997], ["Zr", 0.5793, 0.9189, 0.962], ["O", 0.9722, 0.9419, 0.5824], ["O", 0.2338, 0.9407, 0.9744], ["O", 0.1967, 0.1384, 0.4539], ["Zr", 0.7872, 0.4499, 0.4816], ["O", 0.8691, 0.3932, 0.1618], ["O", 0.4042, 0.2985, 0.0612], ["O", 0.354, 0.1782, 0.8669], ["O", 0.6421, 0.0789, 0.8914], ["Zr", 0.2342, 0.5248, 0.6642], ["O", 0.4138, 0.5891, 0.0495], ["Sc", 0.3249, 0.0074, 0.8205], ["Zr", 0.102, 0.7368, 0.2025], ["Sc", 0.3417, 0.9395, 0.1312], ["Sc", 0.6254, 0.1932, 0.4976], ["O", 0.9192, 0.7941, 0.2318], ["O", 0.8136, 0.3616, 0.7049], ["Zr", 0.4846, 0.6874, 0.2343], ["O", 0.7775, 0.825, 0.5696], ["O", 0.9903, 0.442, 0.8475], ["Sc", 0.2803, 0.764, 0.4351], ["Sc", 0.1435, 0.0768, 0.2828], ["O", 0.3257, 0.3262, 0.3168], ["O", 0.892, 0.2666, 0.9663], ["O", 0.994, 0.8606, 0.9321], ["O", 0.0892, 0.757, 0.4125], ["O", 0.1164, 0.1942, 0.8602], ["O", 0.3434, 0.0661, 0.2778], ["Zr", 0.4464, 0.3985, 0.4418], ["O", 0.6956, 0.456, 0.9147], ["Sc", 0.9633, 0.262, 0.7855], ["O", 0.1513, 0.1638, 0.1024], ["Sc", 0.8664, 0.4524, 0.9859], ["Zr", 0.6451, 0.4278, 0.7297], ["O", 0.7487, 0.932, 0.0564], ["O", 0.6528, 0.7383, 0.316], ["O", 0.7149, 0.4771, 0.3229], ["O", 0.0786, 0.5659, 0.2601], ["Zr", 0.0717, 0.0431, 0.9455], ["Sc", 0.7023, 0.7228, 0.7056], ["O", 0.7427, 0.8773, 0.8079], ["O", 0.1496, 0.6922, 0.0274], ["O", 0.1908, 0.3374, 0.644], ["O", 0.2827, 0.4186, 0.8394], ["Sc", 0.1313, 0.0353, 0.6068], ["O", 0.4389, 0.5371, 0.3322], ["O", 0.6262, 0.5918, 0.1464], ["O", 0.5307, 0.3002, 0.7787], ["O", 0.5576, 0.2691, 0.326], ["O", 0.4449, 0.8196, 0.3739], ["O", 0.3104, 0.0935, 0.6582], ["O", 0.9538, 0.0575, 0.0799], ["O", 0.6472, 0.7411, 0.9446], ["O", 0.0721, 0.6011, 0.6381], ["Sc", 0.9248, 0.5298, 0.7091], ["O", 0.6475, 0.2471, 0.0731], ["O", 0.9888, 0.9988, 0.348], ["Sc", 0.4252, 0.2159, 0.211], ["Sc", 0.1122, 0.3052, 0.4826], ["Sc", 0.8999, 0.1317, 0.4484], ["O", 0.4377, 0.225, 0.5325], ["O", 0.4499, 0.8767, 0.8257], ["O", 0.3206, 0.6699, 0.5801], ["O", 0.8572, 0.6683, 0.8074], ["O", 0.7561, 0.1016, 0.5869], ["O", 0.1987, 0.4322, 0.0872], ["Sc", 0.9757, 0.2415, 0.1497], ["Zr", 0.8298, 0.9835, 0.693], ["Sc", 0.7841, 0.6287, 0.2415], ["Zr", 0.3659, 0.0568, 0.4702], ["O", 0.5473, 0.0286, 0.4622], ["O", 0.6172, 0.3802, 0.5424], ["O", 0.477, 0.825, 0.1065], ["O", 0.1789, 0.9047, 0.2138], ["O", 0.4617, 0.0488, 0.0427], ["O", 0.779, 0.2656, 0.4148], ["O", 0.7733, 0.9467, 0.3747], ["O", 0.2003, 0.4782, 0.4521], ["O", 0.8719, 0.6379, 0.4165], ["Sc", 0.8528, 0.9686, 0.2095], ["Sc", 0.2393, 0.2859, 0.9831], ["Sc", 0.154, 0.7938, 0.8777], ["Zr", 0.5764, 0.5833, 0.9754], ["O", 0.0049, 0.1825, 0.5931], ["O", 0.281, 0.6829, 0.2568], ["O", 0.5569, 0.7812, 0.6068], ["O", 0.0259, 0.2296, 0.3262], ["O", 0.9628, 0.4267, 0.5108], ["O", 0.2684, 0.6607, 0.8096], ["Sc", 0.52, 0.2088, 0.9448], ["Sc", 0.2611, 0.5531, 0.9694], ["O", 0.5536, 0.5962, 0.7749], ["O", 0.7489, 0.5632, 0.6256], ["Sc", 0.2499, 0.4923, 0.2608], ["Zr", 0.8372, 0.7749, 0.9558], ["Zr", 0.3531, 0.276, 0.7058], ["Zr", 0.6182, 0.8587, 0.4509], ["O", 0.8128, 0.1553, 0.2054], ["O", 0.2556, 0.9232, 0.5132], ["O", 0.1558, 0.9482, 0.7688], ["O", 0.9101, 0.0786, 0.8284]]}, "run_times": ["r²SCAN and HSE06 on the channel's crystal in our DFT code (8 atoms): 40 s on 16 vCPUs (AMD EPYC).", "melt, quench and vibrations of the glass with PET-MAD, 6 runs (108 atoms): 1,836 to 2,384 s each on 4 vCPUs (AMD EPYC).", "r²SCAN relaxation of the glass in our DFT code, 6 runs (108 atoms): 117 to 609 s each on 16 vCPUs (AMD EPYC, Intel Xeon).", "levels of the glass in our DFT code, once with HSE06 and twice with dielectric-dependent PBE0, 6 runs (108 atoms): 247 to 283 s each on 16 vCPUs (AMD EPYC).", "melt and quench of the insulator on the channel with PET-MAD, 10 runs (220 atoms): 506 to 2,006 s each on 16 vCPUs (AMD EPYC, Intel Xeon).", "r²SCAN relaxation of the stack in our DFT code, 10 runs (220 atoms): 151 to 475 s each on 16 vCPUs (AMD EPYC, Intel Xeon)."]}